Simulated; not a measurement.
{"formula": "YSc2N3", "space_group": "Immm", "property": "elastic stiffness", "method": {"name": "r²SCAN, from the stresses under strains of about 1% with the atoms relaxed, at 0 K", "program": "dft", "known_error": "In our tests of r²SCAN on semiconductors and insulators without moments, the bulk modulus was typically 6% from the measured one (167 crystals), and the shear modulus 4%, mostly too high (57)."}, "notes": ["The constants are the independent ones, in Voigt's notation, with x along a and y in the plane of a and b.", "The first three moduli are a polycrystal's, as Hill's means of Reuss's and Voigt's bounds, and they give the sound speeds and the Debye temperature. The hydrostatic bulk modulus is a single crystal's, in the limit of zero pressure. The minimum conductivity is Cahill's estimate of what vibrations alone would carry in the same solid fully disordered, at high temperature, and isn't the crystal's.", "An elastically stable crystal can still have unstable vibrations."], "caution": "The crystal's structure or ground state is in some doubt; see the notes after the results.", "structure": {"cell": {"a": 3.27, "b": 4.663, "c": 9.843}, "sites": [["Y", "2a", 0, 0, 0], ["Sc", "4i", 0, 0, 0.3315], ["N", "2d", 0.5, 0, 0.5], ["N", "4j", 0.5, 0, 0.1762]], "relaxed_in": "r²SCAN", "starting_structure": "a calculated one from the Alexandria database"}, "values": {"bulk_modulus_GPa": 194, "shear_modulus_GPa": 147, "young_modulus_GPa": 352, "poisson_ratio": 0.2, "elastically_stable": true, "elastic_constants_GPa": {"C11": 398, "C12": 101, "C13": 83.3, "C22": 373, "C23": 104, "C33": 399, "C44": 149, "C55": 136, "C66": 155}, "density_g_per_cm3": 4.89, "hydrostatic_bulk_modulus_GPa": 194, "bulk_modulus_bounds_GPa": [194, 194], "shear_modulus_bounds_GPa": [146, 147], "universal_anisotropy_index": 0.02, "bulk_over_shear_modulus": 1.32, "young_moduli_along_x_y_z_GPa": [363, 330, 362], "linear_compressibilities_along_x_y_z_per_TPa": [1.71, 1.75, 1.69], "longitudinal_sound_speed_km_per_s": 8.93, "transverse_sound_speed_km_per_s": 5.48, "mean_sound_speed_km_per_s": 6.05, "debye_temperature_K": 776, "minimum_lattice_thermal_conductivity_W_per_m_K": 2.1}, "ground_state": {"method": "r²SCAN", "program": "dft", "energy_above_hull_meV_per_atom": 62, "magnetic_order": "none"}, "notes_on_the_results": {"notes": ["The remaining notes are on the crystal's structure and ground state.", "In r²SCAN, a gap as narrow as this crystal's is often half the real one, or less."]}, "run_times": {"this_property": ["r²SCAN relaxation in a fixed cell for the elastic constants, 6 runs (6 atoms, 21×21×21 k-mesh): from 2.0 min to 3.4 min (both of those: 5 steps) on 16 vCPUs (AMD EPYC), summing to 15 min."]}}